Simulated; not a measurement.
{"formula": "Ca3MgNi2", "space_group": "C2/m", "property": "plasma frequency and Fermi velocity", "method": {"name": "r²SCAN+rVV10", "program": "The DFT code and BoltzTraP2 26.3.1", "known_error": "In our tests on 28 metals, its plasma frequencies missed the measured ones by 13% in the median and were mostly too high, most of all in the magnets Fe and FeSn, at 1.7 and 2.6 times the measured."}, "notes": ["BoltzTraP2 interpolated the bands from 3737 irreducible k-points. The sums over the Fermi surface are at 300 K, without spin–orbit coupling. The plasma frequency is Drude's, unscreened. All electrons are taken to have one mean free path λ, which isn't calculated. Correlations that make electrons heavier are left out."], "values": {"plasma_frequency_eV": 2.95, "rms_fermi_velocity_1e5_m_per_s": 3.83, "resistivity_times_mean_free_path_1e-16_ohm_m2": 23.9, "lowest_plasma_frequency_eV": 2.65, "highest_plasma_frequency_eV": 3.32, "resistivity_times_mean_free_path_along_best_axis_1e-16_ohm_m2": 22.0, "resistivity_times_mean_free_path_along_worst_axis_1e-16_ohm_m2": 28.3}, "structure": {"cell": {"a": 17.263, "b": 3.927, "c": 10.709, "beta": 118.31}, "sites": [["Ca", "4i", 0.0895, 0, 0.3957], ["Ca", "4i", 0.1066, 0, 0.995], ["Ca", "4i", 0.3525, 0, 0.2651], ["Mg", "4i", 0.2933, 0, 0.7228], ["Ni", "4i", 0.2585, 0, 0.9495], ["Ni", "4i", 0.2687, 0, 0.4634]], "relaxed_in": "r²SCAN+rVV10", "starting_structure": "a calculated one from the Alexandria database"}, "ground_state": {"method": "r²SCAN+rVV10", "program": "dft", "energy_above_hull_meV_per_atom": 42, "magnetic_order": "none"}, "notes_on_the_results": {"notes": ["The plasma frequency is 3.32 eV at 21° from the normal to the ab plane, 2.85 along b and 2.65 at 2° from [10−1], with a root mean square of 2.95. On their own k-mesh, these sums have 0.61 states per eV and atom at the Fermi level.", "The resistivity times λ is 22.0 × 10⁻¹⁶ Ω m² along b, 22.4 at 6° from the normal to the ab plane and 28.3 at 6° from a, with a harmonic mean of 23.9."]}, "run_times": {"this_property": ["r²SCAN+rVV10 single point with band energies, 12 runs (12 atoms, 144 k-points): from 15 s (bands at 69 k-points) to 58 s (bands at 1,246 k-points) on 16 vCPUs (AMD EPYC), summing to 7.4 min.", "BoltzTraP2, band interpolation and Boltzmann transport, 4 runs (12 atoms, 8 bands): from 4 s (69 irreducible k-points) to 14 s (1,326 irreducible k-points) on 4 vCPUs (AMD EPYC), summing to 28 s.", "BoltzTraP2, band interpolation and Boltzmann transport (12 atoms, 8 bands, 3,737 irreducible k-points): 38 s on 32 vCPUs (AMD EPYC).", "Together these used 2.3 vCPU-hours."]}}